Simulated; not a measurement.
{"title": "Ligand's decomposition on a metal, on bare Mo(110): first OMe is adsorbed alone; and in this step it breaks at its C–H bond", "sort": "ligand's decomposition on a metal", "process": "Steps of this sort occur in chemical vapour and atomic layer deposition. These molecules and this surface are one of many combinations that were calculated for comparison, and need not be a working process.", "equation": "OMe* → H₂C=O* + H*", "notation": "A star marks what is bound to the surface.", "surface": "bare Mo(110), carrying the product of MeOH → OMe* + H", "molecules": ["MeOH, methanol"], "series": [{"series": "on several surfaces: first OMe is adsorbed alone; and in this step it breaks at its C–H bond", "what_changes": "the surface", "here": "bare Mo(110)"}, {"series": "on bare Mo(110): first L is adsorbed alone; and in this step it breaks at its C–H bond", "what_changes": "the ligand L", "here": "OMe"}], "method": {"slab": "The slab was cut from the bulk crystal, with 4 atomic layers. The lowest 2 are held at the bulk's places. The cell has r²SCAN+rVV10's own lattice constants. For this record DFT relaxed all but the 32 held atoms of the slab's 69 (Mo₆₄CH₃O), in a periodic cell of 10.89 by 10.89 Å at 109° (1.12 nm²) that is 22.5 Å high.", "dft": "Plane-wave PAW DFT in our DFT code, with a cutoff of 540 eV (around which the plane waves fade out), a 3×3 mesh of k-points centred on Γ, Gaussian smearing of 0.2 eV and a dipole correction. Structures were converged on r²SCAN+rVV10's own forces, to 0.03 eV/Å unless a doubt says otherwise, by our optimiser, in which a learned potential only chooses the next point. Each energy is then a single point with a search for lower electronic states, magnetic ones included. The values in rev-vdW-DF2 and RPBE are such single points on r²SCAN+rVV10's structures, and not those methods' own minima or saddles. RPBE has no dispersion term, so can put a state that dispersion binds, as it does a large adsorbed molecule, far too high.", "search": "Paths were searched with the potential PET-MAD (PET-MAD-S 1.6, learned from r²SCAN without spin), with D3(BJ) added. From 9 choices of reacting atoms it relaxed 194 poses with the bonds half made, tried to climb from 6 of them to saddles, and drove the bonds from 20 other starts, and found 22 paths, repeats included. The choices were of these sorts: with the ligand's H brought to a Mo atom bonded to ten Mo and one O; with the ligand's H brought to a Mo atom bonded to ten Mo. A second learned potential made 127 further searches for saddles. The path that is given began as the second potential's proposal. 8 of the lowest paths were then tried in DFT. The record gives one that runs downhill from the gas if there is one, and otherwise the lowest, preferring those without side reactions. Each saddle has a negative curvature in DFT, and was followed down on both sides. A lower path, or another reaction altogether, may exist.", "zero_point_terms": "They are harmonic, from the vibrations of 8 atoms at and around the reacting bonds, with all the others held. Each is for r²SCAN+rVV10's own states, and needn't suit a method whose value is between others.", "warnings": "The optimiser's points go through the program's interface for dynamics, which can warn of a trajectory's energy whenever the search jumps to an unrelated structure. A real change of electronic state at a given structure shows against its single point, and is then listed as a doubt."}, "known_errors": ["This sort of step passed our check against measurements. Against 3 measured barriers to breaking a C–H bond of an alkyl or of formate, on Cu and Al, with zero-point terms added, r²SCAN+rVV10 was off by 0.17 eV on average (16% of their mean size), and too low in each. On the same structures the error was 0.20 eV (19%) in rev-vdW-DF2, 0.23 eV (22%) in RPBE. Of 2 differences over 0.3 eV between those cases, r²SCAN+rVV10 had the right sign in 2, and was off by 0.21 eV (30%) on average. One reference rests on a desorption peak with an assumed prefactor, and no other bond or metal was checked.", "In 97 random steps of this kind, searched with one potential, a second search with twice the tries found a path more than 0.1 eV lower, or one with no barrier, in 16, where barriers averaged 0.9 eV. Three slower ones hadn't ended, and neither search can find a mechanism that wasn't among its routes.", "On our structures, mostly of non-metals, VASP's single points repeated 133 of r²SCAN+rVV10's barriers to 0.008 eV on average (1% of their mean size), and 159 reaction energies to 0.012 eV (1%). A finer k-mesh moved such values by under 0.01 eV on average (under 1%), and by 0.17 eV at most.", "Energies are electronic ones, extrapolated to no smearing, with no zero-point, thermal or entropy terms and no spin–orbit coupling. They hold for this slab and coverage, and the slab's size wasn't varied for this case."], "reacting_bonds": {"site_and_mechanism": "with the ligand's H brought to a Mo atom bonded to ten Mo and one O", "bonds_to_break": ["C65–H69"], "pairs_that_the_search_drew_together": ["H69–Mo52"], "bonds_free_to_break_or_stay": ["O66–Mo52", "O66–Mo53", "O66–Mo56"]}, "outcome": "One saddle was found on the path.", "values": [{"quantity": "barrier", "definition": "The energy of the saddle less that of the surface before the step.", "eV": {"r²SCAN+rVV10": 0.88, "rev-vdW-DF2": 0.88, "RPBE": 0.98}, "agreement": "The slab's 2 methods with dispersion span 0.00 eV, or 0% of r²SCAN+rVV10's value.", "zero_point_term_to_add_eV": {"r²SCAN+rVV10": -0.19}}, {"quantity": "reverse barrier", "definition": "The energy of the saddle less that of the path's end.", "eV": {"r²SCAN+rVV10": 0.73, "rev-vdW-DF2": 0.68, "RPBE": 0.66}, "agreement": "The slab's 2 methods with dispersion span 0.05 eV, or 7% of r²SCAN+rVV10's value.", "zero_point_term_to_add_eV": {"r²SCAN+rVV10": -0.04}}, {"quantity": "reaction energy", "definition": "The energy of the path's end less that of the surface before the step. It's negative where the step releases energy. The product is the minimum in which this path ends, and may not be the lowest.", "eV": {"r²SCAN+rVV10": 0.15, "rev-vdW-DF2": 0.2, "RPBE": 0.32}, "agreement": "The slab's 2 methods with dispersion agree on the sign, and span 0.05 eV, or 33% of r²SCAN+rVV10's value. RPBE, without dispersion, has the same sign as r²SCAN+rVV10.", "zero_point_term_to_add_eV": {"r²SCAN+rVV10": -0.15}}, {"quantity": "reaction energy to the lowest product found", "definition": "The same equation's energy, to the lowest product of a separate search over sites and conformers, which a learned potential proposed and DFT relaxed. No path to that product was calculated. This case's series take this value. Its route or site, before it relaxed: with the ligand's H brought to a Mo atom bonded to ten Mo. In it C65 is bonded to H68, H67, O66, Mo52, Mo49 and Mo53; O66 is bonded to C65, Mo53 and Mo56; H69 is bonded to Mo62, Mo50 and Mo61.", "eV": {"r²SCAN+rVV10": -0.34, "rev-vdW-DF2": -0.25, "RPBE": -0.11}, "agreement": "The slab's 2 methods with dispersion agree on the sign, and span 0.09 eV, or 26% of r²SCAN+rVV10's value. RPBE, without dispersion, has the same sign as r²SCAN+rVV10."}], "rate_constants": {"about": "log₁₀ of rates in s⁻¹ over one saddle at one site, by harmonic transition-state theory. Each takes its method's energies, and r²SCAN+rVV10's quantum vibrations of the atoms that the zero-point terms cover, with those under 50 cm⁻¹ raised to that. The spread is that of the methods with dispersion. It isn't the whole error, since tunnelling, other paths, anharmonic motion and the other atoms' entropy are left out. None is given where a barrier is too low for the theory, or from a molecule that the method binds by under 3kT. They haven't been checked against measurements, and aren't rates of growth or etching.", "tables": [{"of": "From the surface before the step over the saddle.", "rates": [{"celsius": 100, "log10_per_second": {"r²SCAN+rVV10": 3.0, "rev-vdW-DF2": 3.1, "RPBE": 1.8}, "spread_in_decades": 0.1}, {"celsius": 200, "log10_per_second": {"r²SCAN+rVV10": 5.1, "rev-vdW-DF2": 5.1, "RPBE": 4.1}, "spread_in_decades": 0.0}, {"celsius": 300, "log10_per_second": {"r²SCAN+rVV10": 6.4, "rev-vdW-DF2": 6.5, "RPBE": 5.6}, "spread_in_decades": 0.1}, {"celsius": 400, "log10_per_second": {"r²SCAN+rVV10": 7.4, "rev-vdW-DF2": 7.4, "RPBE": 6.7}, "spread_in_decades": 0.0}]}, {"of": "Backwards from the path's end over the saddle.", "rates": [{"celsius": 100, "log10_per_second": {"r²SCAN+rVV10": 3.7, "rev-vdW-DF2": 4.4, "RPBE": 4.7}, "spread_in_decades": 0.7}, {"celsius": 200, "log10_per_second": {"r²SCAN+rVV10": 5.8, "rev-vdW-DF2": 6.3, "RPBE": 6.6}, "spread_in_decades": 0.5}, {"celsius": 300, "log10_per_second": {"r²SCAN+rVV10": 7.2, "rev-vdW-DF2": 7.6, "RPBE": 7.8}, "spread_in_decades": 0.4}, {"celsius": 400, "log10_per_second": {"r²SCAN+rVV10": 8.1, "rev-vdW-DF2": 8.5, "RPBE": 8.7}, "spread_in_decades": 0.4}]}]}, "states": {"about": "All of these are r²SCAN+rVV10's, unless a key names another method. An atom's number is its place in the cell, and a bonded neighbour is any atom within about 1.3 times the sum of the covalent radii, which at a saddle can be a mere contact. Energies count from the surface before the step, with any arriving gas far away. An imaginary wavenumber is from DFT's curvature along a direction that the optimiser's model gave, so its size is a lower limit. Stiff vibrations are the harmonic ones above 1300 cm⁻¹, of the atoms around the reacting bonds alone. A d band's centre is taken from 10 eV below the Fermi level to 5 eV above. The dipole is the whole cell's, and is positive where its positive end is on top.", "in_order": [{"state": "the surface before the step", "is": "a minimum", "energy_eV": 0.0, "lengths_Å": {"C65–H69": 1.09, "H69–Mo52": 3.56, "O66–Mo52": 2.21, "O66–Mo53": 2.2, "O66–Mo56": 2.12}, "stiff_vibrations_per_cm": [1454, 1475, 1478, 3011, 3100, 3101], "bonded_neighbours_Å": {"Mo52": "O66 2.21, 10 Mo at 2.66 to 3.14", "Mo53": "O66 2.20, 10 Mo at 2.66 to 3.14", "Mo56": "O66 2.12, 10 Mo at 2.64 to 3.15", "C65": "H69 1.09, H68 1.09, H67 1.09, O66 1.44", "O66": "C65 1.44, Mo56 2.12, Mo53 2.20, Mo52 2.21", "H69": "C65 1.09"}, "bader_charges_e": {"Mo52": 0.16, "Mo53": 0.16, "Mo56": 0.21, "C65": 0.49, "O66": -1.22, "H69": 0.03}, "work_function_eV": 4.25, "d_band_centres_from_the_fermi_level_eV": {"Mo52": -0.41, "Mo53": -0.41, "Mo56": -0.36}, "dipole_e_Å": 0.37}, {"state": "the path's start", "is": "a minimum", "energy_eV": 0.0, "lengths_Å": {"C65–H69": 1.09, "H69–Mo52": 3.55, "O66–Mo52": 2.21, "O66–Mo53": 2.21, "O66–Mo56": 2.12}}, {"state": "the saddle", "is": "a saddle", "energy_eV": 0.88, "lengths_Å": {"C65–H69": 1.55, "H69–Mo52": 1.82, "O66–Mo52": 2.29, "O66–Mo53": 2.18, "O66–Mo56": 2.16}, "imaginary_wavenumber_per_cm": 1015, "stiff_vibrations_per_cm": [1458, 1697, 3044, 3133], "bonded_neighbours_Å": {"Mo52": "H69 1.82, C65 2.29, O66 2.29, 10 Mo at 2.72 to 3.16", "Mo53": "O66 2.18, 10 Mo at 2.65 to 3.14", "Mo56": "O66 2.16, 10 Mo at 2.62 to 3.18", "C65": "H68 1.09, H67 1.09, O66 1.39, Mo52 2.29", "O66": "C65 1.39, Mo56 2.16, Mo53 2.18, Mo52 2.29", "H69": "Mo52 1.82"}, "bader_charges_e": {"Mo52": 0.29, "Mo53": 0.18, "Mo56": 0.18, "C65": 0.38, "O66": -1.2, "H69": -0.18}, "work_function_eV": 4.3, "dipole_e_Å": 0.34}, {"state": "the path's end", "is": "a minimum", "energy_eV": 0.15, "lengths_Å": {"C65–H69": 2.62, "H69–Mo52": 1.94, "O66–Mo52": 2.25, "O66–Mo53": 2.17, "O66–Mo56": 2.1}, "stiff_vibrations_per_cm": [1455, 3053, 3141], "bonded_neighbours_Å": {"Mo52": "H69 1.94, C65 2.18, O66 2.25, 10 Mo at 2.70 to 3.21", "Mo53": "O66 2.17, 10 Mo at 2.66 to 3.16", "Mo56": "O66 2.10, 10 Mo at 2.62 to 3.17", "C65": "H67 1.09, H68 1.09, O66 1.43, Mo52 2.18", "O66": "C65 1.43, Mo56 2.10, Mo53 2.17, Mo52 2.25", "H69": "Mo52 1.94, Mo64 1.98, Mo49 2.01"}, "bader_charges_e": {"Mo52": 0.5, "Mo53": 0.2, "Mo56": 0.23, "C65": 0.19, "O66": -1.17, "H69": -0.47}, "work_function_eV": 4.48, "dipole_e_Å": 0.22, "other_bonds_since_the_reactants": "Mo49–H69, Mo52–C65 and Mo64–H69 formed"}]}, "structures": {"about": "Positions in Å of the reacting groups and the atoms that hold them, with the vacuum along +z. The slab is periodic in its plane, so two bonded atoms may be printed a cell apart. The minima and saddles are r²SCAN+rVV10's.", "the path's start": "Mo49 3.54 5.20 12.58; Mo52 4.51 2.59 12.64; Mo53 6.32 5.15 12.64; Mo56 7.33 2.52 12.62; Mo64 1.85 2.57 12.59; C65 6.07 3.41 15.44; O66 6.02 3.44 14.01; H67 6.03 2.37 15.77; H68 7.01 3.87 15.77; H69 5.22 3.96 15.83", "the saddle": "Mo49 3.54 5.20 12.56; Mo52 4.55 2.56 12.69; Mo53 6.31 5.16 12.65; Mo56 7.34 2.50 12.63; Mo64 1.82 2.59 12.58; C65 5.00 3.16 14.85; O66 6.10 3.53 14.08; H67 5.15 2.22 15.38; H68 4.67 3.98 15.49; H69 3.65 3.30 14.10", "the path's end": "Mo49 3.53 5.19 12.58; Mo52 4.53 2.54 12.76; Mo53 6.30 5.13 12.66; Mo56 7.37 2.51 12.59; Mo64 1.81 2.57 12.59; C65 5.31 2.58 14.79; O66 6.15 3.44 14.02; H67 5.90 1.80 15.26; H68 4.71 3.16 15.49; H69 3.15 3.55 13.67"}, "run_times": ["search for the lowest product with the learned potential PET-MAD and D3(BJ), 2 runs (69 to 70 atoms): 154 to 196 s each on 16 vCPUs (Intel Xeon).", "first guesses at the step's saddles with the learned potential PET-MAD and D3(BJ), 2 runs (69 to 70 atoms): 131 to 222 s each on 16 vCPUs (AMD EPYC, Intel Xeon).", "relaxations with a learned potential, and not DFT, 2 runs (69 atoms): 8 to 30 s each on one shared H100.", "checks of the proposed structures with the learned potential PET-MAD and D3(BJ), 3 runs (69 to 70 atoms): 18 to 55 s each on 8 vCPUs (AMD EPYC).", "r²SCAN+rVV10 relaxation in our DFT code, with the learned potential PET-MAD choosing the steps, 9 runs (64 to 69 atoms): 118 to 502 s each on 16 vCPUs (AMD EPYC, Intel Xeon).", "r²SCAN+rVV10 single point in our DFT code, with a search for lower electronic states, 12 runs (64 to 69 atoms): 488 to 1,693 s each on 16 vCPUs (AMD EPYC, Intel Xeon).", "r²SCAN+rVV10 relaxation of a molecule in our DFT code, with the learned potential PET-MAD choosing the steps (6 atoms): 16 s on 8 vCPUs (AMD EPYC).", "r²SCAN+rVV10 single point of a molecule in our DFT code, with a search for lower electronic states (6 atoms): 18 s on 8 vCPUs (AMD EPYC).", "search for the step's paths with the learned potential PET-MAD and D3(BJ) (69 atoms): 1,175 s on 16 vCPUs (AMD EPYC).", "searches for saddles and their ends with a learned potential, and not DFT, 3 runs (69 atoms): 3 to 40 s each on one shared H100.", "turning groups about their bonds, with no energies: 2 s on 4 vCPUs (Intel Xeon).", "r²SCAN+rVV10 search for saddles and their ends in our DFT code, with the learned potential PET-MAD choosing the steps (69 atoms): 3,199 s on 16 vCPUs (AMD EPYC).", "rev-vdW-DF2 single point in our DFT code, with a search for lower electronic states, 2 runs (69 atoms): 270 to 639 s each on 16 vCPUs (AMD EPYC, AMD EPYC 9755).", "RPBE single point in our DFT code, with a search for lower electronic states, 2 runs (69 atoms): 279 to 306 s each on 16 vCPUs (AMD EPYC).", "rev-vdW-DF2 single points on 2 structures in our DFT code, with a search for lower electronic states (69 atoms): 631 s on 16 vCPUs (AMD EPYC).", "RPBE single points on 2 structures in our DFT code, with a search for lower electronic states (69 atoms): 533 s on 16 vCPUs (AMD EPYC).", "r²SCAN+rVV10 force constants by finite differences in our DFT code, 3 runs (69 atoms): 1,442 to 4,536 s each on 16 vCPUs (AMD EPYC, Intel Xeon)."]}